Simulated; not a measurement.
{"formula": "PbTe5O11", "space_group": "C2/c", "property": "spin–orbit splittings at the band edges", "method": {"name": "r²SCAN with spin–orbit coupling", "program": "dft", "known_error": "In our tests on 11 semiconductors with no atom heavier than tellurium, r²SCAN's split-off energies were typically 5% under the measured ones (in Carrier and Wei, arXiv:cond-mat/0403409), while its gaps are usually too narrow, and its spin splittings have had only one test against measurement (Sakano et al., arXiv:1205.3005)."}, "notes": ["The bands, and so the gap, were made self-consistent with spin–orbit coupling, with no atom moved.", "The crystal has an inversion, which with time reversal keeps every level twofold, so no band's spins are split.", "Coordinates of k are in the reciprocal axes of the conventional cell.", "The remaining notes are on the crystal's structure and ground state.", "The gap in r²SCAN is typically 20 to 30% too narrow, by our tests.", "With spin–orbit coupling a gap in r²SCAN is usually too narrow, so it needn't be nearer the real one than the gap without."], "caution": "The crystal's structure or ground state is in some doubt; see the notes after the results.", "values": {"r²SCAN_gap_without_the_coupling_eV": 3.61, "r²SCAN_gap_with_the_coupling_eV": 3.45, "valence_top_at": "near k = (1, 0.44, 0)", "conduction_bottom_at": "near k = (0.96, 0.38, 0)", "valence_spin_splitting_meV": 0, "valence_spin_splitting_coefficient_α_eV_Å": 0, "conduction_spin_splitting_meV": 0, "conduction_spin_splitting_coefficient_α_eV_Å": 0}, "structure": {"cell": {"a": 19.121, "b": 4.482, "c": 25.889, "beta": 97.9}, "sites": [["Pb", "8f", 0.2466, 0.1361, 0.1834], ["Te", "8f", 0.0752, 0.4194, 0.9553], ["Te", "8f", 0.0906, 0.0802, 0.5774], ["Te", "8f", 0.091, 0.2375, 0.3236], ["Te", "8f", 0.0918, 0.2549, 0.7147], ["Te", "8f", 0.2424, 0.344, 0.5595], ["O", "8f", 0.01, 0.3187, 0.5936], ["O", "8f", 0.0392, 0.2395, 0.4813], ["O", "8f", 0.0835, 0.1319, 0.2432], ["O", "8f", 0.0899, 0.3681, 0.7955], ["O", "8f", 0.1103, 0.0029, 0.1506], ["O", "8f", 0.1161, 0.4341, 0.3973], ["O", "8f", 0.1435, 0.4461, 0.5797], ["O", "8f", 0.1878, 0.1787, 0.3289], ["O", "8f", 0.1898, 0.3028, 0.7262], ["O", "8f", 0.1922, 0.372, 0.4895], ["O", "8f", 0.2131, 0.0359, 0.0783]], "relaxed_in": "r²SCAN", "starting_structure": "a calculated one from the Materials Project"}, "ground_state": {"method": "r²SCAN", "program": "dft", "energy_above_hull_meV_per_atom": 1, "magnetic_order": "none"}, "notes_on_the_results": {"notes": ["Without the coupling, neither edge is a threefold level that lies clear of the other bands, so no split-off energy is given.", "The remaining notes are on the crystal's structure and ground state.", "The ground state's band edges weren't searched for again with spin–orbit coupling, so its gap with that may be too wide."]}, "run_times": {"this_property": ["r²SCAN+SOC single point with band energies (68 atoms, 12 k-points, with a search for the band edges over many further k-points): 2.9 min on 16 vCPUs (AMD EPYC)."]}}